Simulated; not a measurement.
{"fragment": "O", "formula": "O", "covered_by": "N(CH3)2*, 5 in the cell, or 4.5 a nm²", "face": "Mo(110)", "about": "Part of a network of reactions for the thermal atomic layer deposition of Mo on itself. The slab was cut from the crystal at rev-vdW-DF2's lattice (a = 3.149 Å), and is 6.7 Å thick, with its lowest 50% of atoms held. In rev-vdW-DF2's tests of this slab with Cl, CO and an adatom, a finer k-mesh than the energies' moved an energy of adsorption by up to 0.03 eV (1.5%), a wider cell (where the site was the same) by 0.02 eV (0.8%), and more held layers by 0.02 eV (0.9%), where the percentages are of those energies' mean size. ", "method": "Plane-wave PAW DFT in our DFT code. rev-vdW-DF2 made the structures and vibrations, from starts that learned potentials proposed, and r²SCAN+rVV10, optB88-vdW and RPBE are single points on those structures. optB88-vdW is close kin to rev-vdW-DF2, so their agreement shows little. RPBE has no dispersion, so it binds large fragments too weakly, to the slab and to each other. A star marks what is adsorbed. Energies are electronic, with no zero-point energy unless they say so. PET-MAD ran with D3 dispersion. The slab is Mo64, with its lowest 32 atoms held, in a cell of 1.12 nm² by 22.5 Å, with a dipole correction. Its k-mesh is 2×2 shifted for structures and 3×3 for energies, which are extrapolated from a Gaussian smearing of 0.2 eV. Each energy had a search for lower electronic states. rev-vdW-DF2's also tested for a magnet, and the other methods have spin only where it found one. In a bond or a structure the slab's atoms are marked (s) and the layer's (l), and z is from the slab's highest atom under the layer alone. Atoms count as bonded within 1.22 times the sum of their covalent radii plus 0.1 Å, and hollows of different stacking aren't told apart. Wavenumbers are with the slab held still, so by the reduced mass the stretch of a bond to one of its atoms is too low, by up to about half where that atom is much the lighter. The layer is held still too, so the stretch of a heavy atom's bond to one of its light atoms can be several times too low. The layer's copies are spectators, and whatever the equation names is added to them. Every structure has that same count, which stay whole on the slab but are arranged anew, and its energy is taken against the layer alone, as its own search arranged it, which needn't be the lowest way. What is added can squeeze the spectators into the rest of a small cell, which can cost more than on a wide face at this coverage. Only a metal atom that is added, bare or in a complex, may bond to spectators, and not if one of its ligands is their like. Any other bond to one counts as another species, and so as another step. Whether such a layer would form, or last at a process's temperature, isn't tested here.", "the_layer_alone_in_rev-vdW-DF2": {"copies_by_their_bonds": {"N to 2 Mo": 3, "H to 1 Mo; N to 2 Mo": 2}}, "known_errors": ["Against 9 binding energies of H, O and small molecules on Ru, Rh and Ir, derived from measurements, the mean absolute error was 0.33 eV (29% of the mean size) in rev-vdW-DF2, 0.49 (43%) in r²SCAN+rVV10, 0.33 (29%) in optB88-vdW and 0.29 (25%) in RPBE. In rev-vdW-DF2, all of them were too strong. RPBE's error is mostly that of NH₃ and two alkanes, which it binds too weakly or not at all. In rev-vdW-DF2, 7 differences between them of over 0.2 eV (0.61 on average) were 25% off, and 100% had the right sign. So rev-vdW-DF2 missed our pass mark (0.2 eV and 25%, with differences under 50% off and 85% right in sign). Trends between faces are barely tested. No measured case had a halogen, a precursor or a large ligand, or was on Mo or a compound.", "That check is of clean faces. Among spectators only two values were checked, water's binding among O on Ru and CO's barrier to burning among O on Rh (with 0.44 of a layer, against the measured 0.5), and the mean absolute error was 0.18 eV (20% of the mean size) in rev-vdW-DF2, 0.33 (37%) in r²SCAN+rVV10, 0.18 (21%) in optB88-vdW and 0.27 (30%) in RPBE. These are too few for a pass.", "A lower arrangement may exist. A fragment that is no step's reactant has seldom had such a start.", "Of 161 random states and tops on covered faces, a search twice as long from another seed found one lower by over 0.1 eV for 29 (18%), by 1.12 eV at most, and only a higher one for 25. It found one for 1 of the 2 that had none.", "In 14 random cases with no spin in the narrower cells, VASP's r²SCAN+rVV10 gave the saddles' heights over their two ends within 0.008 eV of this program's on average (1.0% of their mean size), and 0.04 eV at worst."], "search": "The learned potential PET-MAD relaxed 56 starts, and then 32 changes to the lowest. Another learned potential relaxed the lowest again. DFT relaxed 5 of the proposed structures.", "reaction": "H2O(g) → O* + H2(g)", "its_energy_eV": {"covered": {"rev-vdW-DF2": -1.72, "r²SCAN+rVV10": -1.86, "optB88-vdW": -1.79, "RPBE": -1.11, "range": "0.75 eV, 46% of their mean size (0.14 eV without RPBE)", "signs": "agree"}, "clean": {"rev-vdW-DF2": -1.82, "r²SCAN+rVV10": -1.92, "optB88-vdW": -1.91, "RPBE": -1.41}}, "rise_from_the_clean_face_eV": {"rev-vdW-DF2": 0.11, "r²SCAN+rVV10": 0.05, "optB88-vdW": 0.12, "RPBE": 0.3, "range": "0.25 eV, 172% of their mean size (0.07 eV without RPBE)", "signs": "agree"}, "in_rev-vdW-DF2": {"bonded": "O to 3 Mo", "bonded_on_the_clean_face": "O to 3 Mo", "bonds_to_the_slab_Å": {"O1–Mo(s)": [2.02, 2.05, 2.07]}, "bader_charge_e": -1.09, "work_function_eV": {"the_layer_alone": 3.08, "with_it": 3.11}, "wavenumbers_cm-1": "360 404 512", "to_the_nearest_spectators_Å": ["O1–H(l) 2.49", "O1–C(l) 2.78", "O1–C(l) 2.84"], "structure_Å": "O1 0.00 0.00 0.89; Mo(s) -0.54 -1.68 -0.19; Mo(s) -1.38 0.98 -0.27; Mo(s) 1.39 0.82 -0.32; H(l) 1.85 1.26 1.99; C(l) 0.87 -2.08 2.52; C(l) -0.67 2.25 2.49"}, "run_times": ["a search for a fragment's layers with the learned potential PET-MAD (136 atoms): 2,316 s on 16 vCPUs (AMD EPYC).", "anneals by molecular dynamics, and relaxations with a learned potential, and not DFT (109 atoms): 113 s on one shared H100.", "relaxations with a learned potential, and not DFT, 2 runs (109 to 110 atoms): 2 s each on one shared H100.", "rev-vdW-DF2 relaxation of a slab in our DFT code, 10 runs (109 to 110 atoms): 71 to 218 s each on 16 vCPUs (AMD EPYC, Intel Xeon).", "rev-vdW-DF2 single point on a slab in our DFT code, with a search for lower electronic states, 4 runs (109 to 110 atoms): 26 to 617 s each on 16 vCPUs (AMD EPYC, Intel Xeon).", "a search for a fragment's poses with the learned potential PET-MAD (65 atoms): 39 s on 16 vCPUs (AMD EPYC).", "a search for a fragment's poses among spectators with the learned potential PET-MAD (110 atoms): 524 s on 16 vCPUs (Intel Xeon).", "r²SCAN+rVV10 single point on a slab in our DFT code, with a search for lower electronic states, 2 runs (109 to 110 atoms): 159 to 550 s each on 16 vCPUs (AMD EPYC, Intel Xeon).", "optB88-vdW single point on a slab in our DFT code, with a search for lower electronic states, 2 runs (109 to 110 atoms): 46 to 75 s each on 16 vCPUs (AMD EPYC, Intel Xeon).", "RPBE single point on a slab in our DFT code, with a search for lower electronic states, 2 runs (109 to 110 atoms): 58 to 96 s each on 16 vCPUs (AMD EPYC, Intel Xeon).", "rev-vdW-DF2 force constants of an adsorbate by finite differences in our DFT code (110 atoms): 88 s on 16 vCPUs (AMD EPYC)."]}